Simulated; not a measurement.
{"formula": "PbCO3", "space_group": "Pnma", "property": "point defect", "of": {"defect": "N on O's site", "site": ["O", "4c", 0.097, 0.25, 0.5888]}, "method": {"name": "HSE06 supercell at one k-point, with the atoms held where r²SCAN left them after a search in PBEsol, and corrected for its size", "program": "VASP 6.6.1, with our DFT code for the band gap and the permittivities, and pydefect 0.10.1 for the correction"}, "notes": ["Only the nearest neighbours are listed, so longer bonds may be left out.", "The remaining notes are on the crystal's structure and ground state.", "The gap in r²SCAN is typically 20 to 30% too narrow, by our tests.", "With spin–orbit coupling a gap in r²SCAN is usually too narrow, so it needn't be nearer the real one than the gap without."], "caution": "Some of these results are doubtful; see the notes after them.", "values": {"host_band_gap_eV": 4.63, "stable_charges": [1, 0, -1], "transition_levels": [{"charges": "+1/0", "above_valence_band_eV": 0.7, "below_conduction_band_eV": 3.92}, {"charges": "0/-1", "above_valence_band_eV": 1.81, "below_conduction_band_eV": 2.82}]}, "structure": {"cell": {"a": 6.094, "b": 5.189, "c": 8.529}, "sites": [["Pb", "4c", 0.2459, 0.25, 0.0831], ["C", "4c", 0.0886, 0.25, 0.7397], ["O", "4c", 0.097, 0.25, 0.5888], ["O", "8d", 0.0906, 0.0351, 0.8155]], "relaxed_in": "r²SCAN", "starting_structure": "a calculated one from the Materials Project"}, "ground_state": {"method": "r²SCAN", "program": "our DFT code", "energy_above_hull_meV_per_atom": 0, "magnetic_order": "none"}, "notes_on_the_results": {"notes": ["Charges from +1 to −1 were calculated, in a supercell of 80 atoms whose images lie 10.5 Å apart. There, at one mean-value k-point, away from Γ, VASP relaxed ten defect structures with PBEsol, and then, with r²SCAN, the best at each charge that the defect held. A relaxation stops, often at its first step in the second functional, once it is predicted to gain under 4 meV more in the first or 8 meV in the second, and that gain is counted. One that runs out of steps may have up to 50 meV left. The size correction (after Kumagai and Oba) uses a static permittivity of 20 to 34 by axis. Of two sites it is on the one that is lowest at a charge of −1, by 0.00 eV in PBEsol. Its other charges were started only there, and on another site its levels may differ.", "VASP then ran HSE06 on three of the defect's structures and on the perfect cell, with the atoms held. Those are the states that were stable in r²SCAN or might become so, and the hybrid hasn't tested any other charge. The valence-band top is the perfect cell's highest level, moved by r²SCAN's step from its k-point to the true top, and the gap of 4.6 eV is HSE06's by our DFT code. These values leave out spin–orbit coupling, which narrows the ground state's gap by 0.27 eV.", "As the Fermi level rises through the gap, the defect's charge goes from +1 to 0, then −1. (+1/0) lies 0.70 eV above the valence-band top and 3.92 eV below the conduction-band bottom. (0/−1) lies 1.81 eV above the valence-band top and 2.82 eV below the conduction-band bottom.", "Counting from the valence-band top, the study from r²SCAN's energies, in the same gap, has (+1/0) at 0.70 eV; (0/−1) at 1.80 eV.", "At a charge of −1, it has 1 C at 1.32 Å, where O had 1 C at 1.29 Å. At a charge of 0, with one unpaired electron and 72% of the atoms' spin on one N, it has 1 C at 1.32 Å, where O had 1 C at 1.29 Å. At a charge of +1, it has 1 C at 1.33 Å, where O had 1 C at 1.29 Å, and lies 0.6 Å off the site.", "In the study in r²SCAN, the last hole at a charge of +1 is bound hardly more deeply, if at all, than one that traps itself in the perfect crystal, which gains 0.83 eV with its self-interaction avoided. So it may belong or pass to the host, and that charge may not be stable. In such a compound of Pb, HSE06's gap may be too wide as well as too narrow, and the levels' depths err with it.", "The remaining notes are on the crystal's structure and ground state.", "The crystal's relaxation began in space group P2_1/c with 20 atoms in the primitive cell, and ended within 0.03 Å of the higher symmetry of space group Pnma."], "on_the_method": {"known_error": "Only two deep acceptors' levels were checked, which were 0.06 and 0.13 eV deeper than measured."}}, "run_times": {"this_property": ["Our DFT code, r²SCAN single point, 2 runs (20 atoms): 13 s (36 k-points) and 24 s (144 k-points) on 4 vCPUs (AMD EPYC).", "Our DFT code, HSE06 single point with band energies (20 atoms, 24 k-points, bands at 1 k-point): 44 s on 16 vCPUs (AMD EPYC).", "Our DFT code, r²SCAN single point with band energies (20 atoms, 90 k-points, bands at 4 k-points): 19 s on 4 vCPUs (AMD EPYC).", "Our DFT code, r²SCAN DFPT Γ-point phonons, permittivity and Born charges with their ground state (20 atoms, 36 k-points, further k-points of its own for the field's response): 36 s on 16 vCPUs (AMD EPYC).", "pydefect, finite-size charge corrections, 11 runs: 2 to 3 s each on 4 vCPUs (AMD EPYC), summing to 23 s.", "Its runs, timed or not, include those on the perfect crystal, and the semilocal search for the defect's structures."]}}